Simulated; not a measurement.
{"formula": "TlSbS2", "space_group": "P-1", "property": "the gap in a hybrid made for molecules, with unscreened exchange at long range", "method": {"name": "a long-range corrected hybrid, starting from the crystal as relaxed in r²SCAN+rVV10", "program": "dft", "settings": {"hybrid": "CAM-B3LYP"}, "run_in": "CAM-B3LYP", "as_run": ["The DFT code calculated the crystal as relaxed in r²SCAN+rVV10, with no atom moved, in CAM-B3LYP, which has 19% exact exchange at short range and 65% at long range, with parameters fitted to molecules."], "in_general": "CAM-B3LYP (Yanai et al., 2004) and LC-ωPBE (Vydrov and Scuseria, 2006) lack a crystal's screening. Spin–orbit coupling and zero-point motion are left out. Allowing for those, in our tests CAM-B3LYP's gaps were 1 to 3 eV too wide in semiconductors and main-group oxides, and LC-ωPBE's 4 to 5, reaching 5 and 7 with partly filled d shells. CAM-B3LYP was within about 1 eV in alkali halides and alkaline-earth fluorides. The DFT code gives the levels and the moments. Our own scripts find the band edges, taking levels between the k-mesh's points from a like hybrid of shorter range.", "caveats": ["Spin–orbit coupling, which is left out, may narrow this gap. In our tests on 202 insulators with thallium, pooled over methods from PBE and r²SCAN to hybrids and G₀W₀, it took 0.15 eV off the gap in the median, and up to 1.0."]}, "notes": ["The DFT code calculated the crystal as relaxed in r²SCAN+rVV10, with no atom moved, in CAM-B3LYP, which has 19% exact exchange at short range and 65% at long range, with parameters fitted to molecules."], "values": {"band_gap_by_CAM-B3LYP_in_eV": 4.38}, "structure": {"cell": {"a": 6.148, "b": 6.319, "c": 11.78, "alpha": 101.37, "beta": 97.6, "gamma": 104.03}, "sites": [["Tl", "2i", 0.0606, 0.3087, 0.1613], ["Tl", "2i", 0.3987, 0.7169, 0.5841], ["Sb", "2i", 0.095, 0.2168, 0.6556], ["Sb", "2i", 0.468, 0.7854, 0.0939], ["S", "2i", 0.0877, 0.1824, 0.4058], ["S", "2i", 0.1271, 0.2134, 0.8803], ["S", "2i", 0.4863, 0.8125, 0.8613], ["S", "2i", 0.499, 0.7795, 0.3251]], "relaxed_in": "r²SCAN+rVV10", "starting_structure": "a measured one from the Crystallography Open Database"}, "notes_on_the_results": {"notes": ["Band gap (CAM-B3LYP): 4.38 eV, direct, at a point near k = (−0.44, 0.13, 0.18). Spin–orbit coupling, which is left out, may narrow this gap. In our tests on 202 insulators with thallium, pooled over methods from PBE and r²SCAN to hybrids and G₀W₀, it took 0.15 eV off the gap in the median, and up to 1.0. r²SCAN+rVV10's own gap is 1.50 eV, and its least direct gap is 1.52 eV. Here k is in the reciprocal axes of the conventional cell."]}, "run_times": {"this_calculation": ["CAM-B3LYP single point (16 atoms, 50 k-points): 5.1 min on 32 vCPUs (Intel Xeon).", "The DFT code, double-range-separated hybrid single point with band energies (16 atoms, 50 k-points, bands at 11 k-points): 7.2 min on 32 vCPUs (Intel Xeon).", "Together these used 6.5 vCPU-hours."]}}